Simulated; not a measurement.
{"formula": "SiC", "space_group": "P6_3mc", "property": "point defect", "of": {"defect": "P on Si's site", "site": ["Si", "2b", "1/3", "2/3", 0.4376]}, "method": {"name": "HSE06 supercell at one k-point, with the atoms held where r²SCAN left them after a search in PBEsol, and corrected for its size", "program": "VASP 6.6.1, with our DFT code for the band gap and the permittivities, and pydefect 0.10.1 for the correction", "known_error": "Twenty donors' levels were 0.13 eV from measured ones on average, but the eight deeper than 0.1 eV were 0.3 off and the worst 1.2."}, "notes": ["The remaining notes are on the crystal's structure and ground state.", "The gap in r²SCAN is typically 20 to 30% too narrow, by our tests."], "caution": "Some of these results are doubtful; see the notes after them.", "values": {"stable_charges": null, "transition_levels": null}, "structure": {"cell": {"a": 3.078, "c": 40.289}, "sites": [["Si", "2a", 0, 0, 0], ["Si", "2a", 0, 0, 0.125], ["Si", "2a", 0, 0, 0.2501], ["Si", "2b", "1/3", "2/3", 0.0625], ["Si", "2b", "1/3", "2/3", 0.3125], ["Si", "2b", "1/3", "2/3", 0.4376], ["Si", "2b", "1/3", "2/3", 0.6876], ["Si", "2b", "1/3", "2/3", 0.8751], ["C", "2a", 0, 0, 0.0469], ["C", "2a", 0, 0, 0.1719], ["C", "2a", 0, 0, 0.297], ["C", "2b", "1/3", "2/3", 0.1095], ["C", "2b", "1/3", "2/3", 0.3594], ["C", "2b", "1/3", "2/3", 0.4844], ["C", "2b", "1/3", "2/3", 0.7346], ["C", "2b", "1/3", "2/3", 0.9221]], "relaxed_in": "r²SCAN", "starting_structure": "a calculated one from the Materials Project"}, "ground_state": {"method": "r²SCAN", "program": "our DFT code", "energy_above_hull_meV_per_atom": 0, "magnetic_order": "none"}, "notes_on_the_results": {"notes": ["Charges from +1 to −1 were calculated, in a supercell of 288 atoms whose images lie 9.2 Å apart. There, at one mean-value k-point, away from Γ, VASP relaxed twelve defect structures with PBEsol, and then, with r²SCAN, the best at each charge that the defect held. A relaxation stops, often at its first step in the second functional, once it is predicted to gain under 4 meV more in the first or 8 meV in the second, and that gain is counted. One that runs out of steps may have up to 50 meV left. The size correction (after Kumagai and Oba) uses a static permittivity of 9.8 to 10.3 by axis. Of three sites it is on the one that is lowest at a charge of +1, by 0.00 and 0.08 eV in PBEsol. Its other charges were started only there, and on another site its levels may differ. Of the eight sites that Si has, only three were calculated.", "VASP then ran HSE06 on three of the defect's structures and on the perfect cell, with the atoms held. Those are the states that were stable in r²SCAN or might become so, and the hybrid hasn't tested any other charge. The valence-band top is the perfect cell's highest level, moved by r²SCAN's step from its k-point to the true top, and the gap of 2.9 eV is HSE06's by our DFT code.", "Its levels in HSE06 aren't settled, since not every run finished soundly.", "Counting from the valence-band top, the study from r²SCAN's energies, in the same gap, has (+1/0) shallow, about 0.07 eV from the conduction-band bottom by a hydrogen-like model.", "These further numbers aren't settled. By HSE06's own states, at +1 and 0, the charge is +1 throughout the gap.", "The remaining notes are on the crystal's structure and ground state.", "One structure of this formula that might lie lower, SiC (a second form in space group R3m, with 98 atoms in its primitive cell), went uncalculated, so the energy above the hull may be too low."]}, "run_times": {"this_property": ["Our DFT code, r²SCAN single point (32 atoms, 64 k-points): 8 s on 4 vCPUs (AMD EPYC).", "Our DFT code, HSE06 single point (32 atoms, 64 k-points): 62 s on 16 vCPUs (AMD EPYC).", "Our DFT code, r²SCAN single point with band energies (32 atoms, 100 k-points, bands at 4 k-points): 11 s on 4 vCPUs (AMD EPYC).", "Our DFT code, r²SCAN DFPT Γ-point phonons, permittivity and Born charges with their ground state (32 atoms, 64 k-points, further k-points of its own for the field's response): 94 s on 16 vCPUs (AMD EPYC).", "pydefect, finite-size charge corrections, 13 runs: 4 to 9 s each on 4 vCPUs, summing to 72 s.", "Its runs, timed or not, include those on the perfect crystal, and the semilocal search for the defect's structures."]}}